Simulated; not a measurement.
{"formula": "K3Na2AlF9", "space_group": "P-3m1", "property": "relaxed structure and formation energy", "method": {"name": "r²SCAN", "program": "dft", "known_error": "On oxides and halides in our tests, it missed measured formation enthalpies by 0.07 eV per atom and volumes by 1% on average. Its competing phases and elements may have used any of our builds. Put on one zero, their energies agreed within 0.13 meV per atom in nine of ten, but about one magnetic run in fifty ended in another state."}, "notes": ["A learned potential took the relaxation's first steps, and DFT finished it. No distortion of lower symmetry was looked for, except any that an order of spins or orbitals brings, so the crystal may be unstable against one.", "The hull is built from a list of measured and predicted phases of these elements, in the same method. Most of those were relaxed by a learned potential and then loosely by DFT, which in a few left the potential's cell as it was.", "The states at the Fermi level are averaged over about 0.1 eV.", "A label such as K1 counts that element's sites, in the structure's order.", "The formation energy is relative to bcc K, bcc Na, fcc Al and F₂ molecules.", "Our list of phases has no other structure of this formula, so none was compared.", "r²SCAN can give a metal moments that are too large, or that the real one lacks, and can choose the wrong order."], "caution": "Some of these results are doubtful; see the notes after them.", "values": {"formation_energy_eV_per_atom": -3.075, "energy_above_hull_meV_per_atom": 44, "cohesive_energy_eV_per_atom": 4.16, "band_gap_eV": 0.0, "states_at_fermi_level_per_eV_per_atom": 0.24, "unenhanced_sommerfeld_coefficient_mJ_per_K2_per_mol_of_atoms": 0.57, "density_g_per_cm3": 2.87, "volume_Å3_per_atom": 13.95, "magnetic_order": "ferromagnetic", "kind_of_order_is_decided_in_this_method": false, "net_moment_μB_per_formula_unit": 1.0, "dimensions_of_bonding": 3, "is_polar": false, "nearest_neighbours_Å": {"Al–F": 1.81, "Na–F": 2.18, "K–F": 2.86}, "neighbours": {"K1": "12 F (6 at 2.86 and 6 at 3.03 Å) [KF₁₂ cuboctahedron]", "K2": "12 F (6 at 2.87 and 6 at 2.94 Å) [KF₁₂ cuboctahedron]", "Na": "6 F (3 at 2.18 and 3 at 2.21 Å) [NaF₆ octahedron, angles 81 to 93°]", "Al": "6 F at 1.81 Å [AlF₆ octahedron]", "F1": "2 Na at 2.21 Å (180° apart) and 4 K (2 at 2.86 and 2 at 2.94 Å)", "F2": "1 Al at 1.81 Å, 1 Na at 2.18 Å and 4 K (2 at 2.87, 1 at 2.94 and 1 at 3.03 Å)"}, "shortest_distances_of_other_pairs_Å": {"K–Na": 3.44, "K–Al": 3.53, "Na–Al": 3.98}, "lowest_mixture_of_other_formulas": [{"formula": "K2NaAlF6", "space_group": "Fm-3m", "share_of_atoms": 0.667, "formation_energy_eV_per_atom": -3.473, "structure_is_from": "the Materials Project"}, {"formula": "KF2", "space_group": "I4/mmm", "share_of_atoms": 0.2, "formation_energy_eV_per_atom": -2.048, "structure_is_from": "our own calculations"}, {"formula": "NaF", "space_group": "Fm-3m", "share_of_atoms": 0.133, "formation_energy_eV_per_atom": -2.951, "structure_is_from": "the Materials Project"}], "energy_above_that_mixture_meV_per_atom": 44}, "structure": {"cell": {"a": 5.718, "c": 7.389}, "sites": [["K", "1a", 0, 0, 0], ["K", "2d", "1/3", "2/3", 0.3292], ["Na", "2d", "1/3", "2/3", 0.8014], ["Al", "1b", 0, 0, 0.5], ["F", "3e", 0.5, 0, 0], ["F", "6i", 0.149, 0.851, 0.6413]], "relaxed_in": "r²SCAN", "before_relaxation": {"source": "a calculated one from the Alexandria database", "space_group": "P-3m1", "cell": {"a": 5.861, "c": 7.489}, "sites": [["K", "1a", 0, 0, 0], ["K", "2d", "1/3", "2/3", 0.3182], ["Na", "2d", "1/3", "2/3", 0.8026], ["Al", "1b", 0, 0, 0.5], ["F", "3e", 0.5, 0, 0], ["F", "6i", 0.1474, 0.8526, 0.6412]]}}, "notes_on_the_results": {"notes": ["Through its 6 F, Na shares corners with 3 Na (Na–F–Na 180°) and 3 Al. Through its 6 F, Al shares corners with 6 Na. That count leaves out K.", "The magnetic order is undecided, since the lowest states are too close to rank with confidence.", "Its Fermi level lies about 0.2 eV below a gap of about 7.7 eV, with 1 hole between them for every 15 atoms. The crystal's carriers and moments are those of holes in its anions' p bands. A functional without exact exchange spreads such holes too far, and so can a hybrid on the same symmetric structure. A real crystal would probably trap them, on single anions or in bonds between two, and not be a magnetic metal."]}, "run_times": {"relaxation_and_ground_state": ["The learned potential PET-MAD, first guess at the structure, which DFT may not use (15 atoms): 11 s on 4 vCPUs (AMD EPYC).", "r²SCAN single point, 3 runs (15 atoms): from 9 s (144 k-points, light settings) to 16 s (144 k-points, spin-polarised, light settings) on 4 vCPUs (Intel Xeon), summing to 39 s.", "r²SCAN single point, 8 runs (spin-polarised): from 11 s to 33 s (both of those: 30 atoms, 72 k-points, light settings) on 16 vCPUs (Intel Xeon), summing to 2.6 min.", "r²SCAN relaxation (15 atoms, 240 k-points, spin-polarised, 7 steps): 22 s on 16 vCPUs (Intel Xeon).", "r²SCAN single point with band energies, 2 runs (15 atoms, 486 k-points, spin-polarised): 15 s (bands at 131 k-points) and 19 s (bands at 6 k-points) on 16 vCPUs.", "Together these used 60 vCPU-minutes."]}}